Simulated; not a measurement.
{"formula": "HfP2S6", "space_group": "Fdd2", "property": "point defect", "of": {"defect": "Cl on S's site", "site": ["S", "16b", 0.012, 0.2726, 0.331]}, "method": {"name": "HSE06 supercell at one k-point, with the atoms held where r²SCAN+rVV10 left them after a search in PBEsol, and corrected for its size", "program": "VASP 6.6.1, with our DFT code for the band gap and the permittivities, and pydefect 0.10.1 for the correction", "known_error": "Twenty donors' levels were 0.13 eV from measured ones on average, but the eight deeper than 0.1 eV were 0.3 off and the worst 1.2."}, "notes": ["VASP then ran HSE06 on four of the defect's structures and on the perfect cell, with the atoms held. Those are the states that were stable in r²SCAN or might become so, and the hybrid hasn't tested any other charge. The valence-band top is the perfect cell's highest level, moved by r²SCAN's step from its k-point to the true top, and the gap of 3.2 eV is HSE06's by our DFT code. These values leave out spin–orbit coupling, which hardly changes the ground state's gap.", "Only the nearest neighbours are listed, so longer bonds may be left out.", "The remaining notes are on the crystal's structure and ground state.", "The gap in r²SCAN+rVV10 is typically 20 to 30% too narrow, by our tests."], "caution": "Some of these results are doubtful; see the notes after them.", "structure": {"cell": {"a": 7.678, "b": 11.352, "c": 21.563}, "sites": [["Hf", "8a", 0, 0, 0], ["P", "16b", 0.1121, 0.0615, 0.1615], ["S", "16b", 0.0137, 0.2226, 0.9858], ["S", "16b", 0.0091, 0.2254, 0.1694], ["S", "16b", 0.012, 0.2726, 0.331]], "relaxed_in": "r²SCAN+rVV10", "starting_structure": "a calculated one from the Materials Project"}, "values": {"host_band_gap_eV": 3.25, "stable_charges": [1, -1], "transition_levels": [{"charges": "+1/-1", "above_valence_band_eV": 1.51, "below_conduction_band_eV": 1.73}]}, "ground_state": {"method": "r²SCAN+rVV10", "program": "our DFT code", "energy_above_hull_meV_per_atom": 0, "magnetic_order": "none"}, "notes_on_the_results": {"notes": ["Charges from +1 to −1 were calculated, in a supercell of 54 atoms whose images lie 11.4 Å apart. There, at one mean-value k-point, away from Γ, VASP relaxed eleven defect structures with PBEsol, and then, with r²SCAN+rVV10, the best at each charge that the defect held. A relaxation stops, often at its first step in the second functional, once it is predicted to gain under 4 meV more in the first or 8 meV in the second, and that gain is counted. One that runs out of steps may have up to 50 meV left. The size correction (after Kumagai and Oba) uses a static permittivity of 5.4 to 10.0 by axis. Of three sites it is on the one that is lowest at a charge of +1, by 0.08 and 0.09 eV in PBEsol. Its other charges were started only there, and on another site its levels may differ.", "As the Fermi level rises through the gap, the defect's charge goes from +1 to −1. (+1/−1) lies 1.51 eV above the valence-band top and 1.73 eV below the conduction-band bottom. It takes more than one electron at once (negative U), and there the charge 0 lies 0.32 eV higher.", "Counting from the valence-band top, the study from r²SCAN+rVV10's energies, in the same gap, has (+1/−1) at 1.49 eV.", "At a charge of +1, it has 1 P at 2.20 Å and 1 Hf at 2.64 Å, where S had 1 P at 2.03 Å and 1 Hf at 2.54 Å. At a charge of −1, it has 1 Hf at 2.36 Å, where S had 1 P at 2.03 Å and 1 Hf at 2.54 Å (of which 1 P is now 3.01 Å away), and lies 1.6 Å off the site, and one S atom has moved 0.9 Å towards the defect's site.", "At a charge of −1 at least one starting structure didn't settle, or rearranged the whole cell, and is left out.", "HSE06 often makes so wide a gap too narrow, by a few tenths of an eV or, in the widest, by over 2 eV, so levels may lie further from one edge or both than is given, and one just inside the true gap may be missed.", "Another form of this crystal is 4 meV per atom lower, so this one may be unstable to a distortion that this supercell can't hold."]}, "run_times": {"this_property": ["Our DFT code, r²SCAN single point, 2 runs (18 atoms): 12 s (24 k-points) and 31 s (96 k-points) on 4 vCPUs (AMD EPYC).", "Our DFT code, r²SCAN single point with band energies, 2 runs (18 atoms, 24 k-points): 13 s (bands at 31 k-points) and 16 s (bands at 54 k-points) on 16 vCPUs (AMD EPYC).", "Our DFT code, r²SCAN single point with band energies, 2 runs (18 atoms): 20 s (24 k-points, bands at 10 k-points) and 27 s (63 k-points, bands at 4 k-points) on 4 vCPUs (AMD EPYC).", "Our DFT code, HSE06 single point with band energies (18 atoms, 24 k-points, bands at 4 k-points): 3.0 min on 16 vCPUs (AMD EPYC).", "Our DFT code, r²SCAN DFPT Γ-point phonons, permittivity and Born charges with their ground state (18 atoms, 32 k-points, further k-points of its own for the field's response): 75 s on 16 vCPUs (AMD EPYC).", "pydefect, finite-size charge corrections, 38 runs: 2 to 5 s each on 4 vCPUs, summing to 1.9 min.", "Its runs, timed or not, include those on the perfect crystal, and the semilocal search for the defect's structures."]}}